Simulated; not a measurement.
{"formula": "Ca5Pd2Pt", "space_group": "I4/mcm", "property": "relaxed structure and formation energy", "method": {"name": "r²SCAN", "program": "our DFT code", "known_error": "On alloys and other crystals with few anions or none in our tests, it missed measured formation enthalpies by 0.05 eV per atom and volumes by 1.5% on average. Its competing phases and elements may have used any of our builds. Put on one zero, their energies agreed within 0.13 meV per atom in nine of ten, but about one magnetic run in fifty ended in another state."}, "notes": ["A learned potential took the relaxation's first steps, and DFT finished it. No distortion of lower symmetry was looked for, except any that an order of spins or orbitals brings, so the crystal may be unstable against one.", "The values with spin–orbit coupling rest on a further run, with no atom moved. All the others leave it out. In our tests on six compounds, our DFT code and VASP differed by 0.01 eV per atom on average in the coupling's effect on the formation energy.", "The hull is built from a list of measured and predicted phases of these elements, in the same method. Most of those were relaxed by a learned potential and then loosely by DFT, which in a few left the potential's cell as it was.", "In our tests the cohesive energies of 22 transition metals missed by 0.4 eV per atom on average, and a compound carries its elements' errors in proportion.", "The states at the Fermi level are averaged over about 0.1 eV.", "A label such as Ca1 counts that element's sites, in the structure's order.", "The formation energy is relative to fcc Ca, fcc Pd (ferromagnetic in r²SCAN, unlike the real metal; the moments lower that metal by about 10 meV per Pd atom) and fcc Pt.", "Our list of phases has no other structure of this formula, so none was compared."], "values": {"formation_energy_eV_per_atom": -0.673, "energy_above_hull_meV_per_atom": 21, "cohesive_energy_eV_per_atom": 3.71, "band_gap_eV": 0.0, "states_at_fermi_level_per_eV_per_atom": 0.54, "unenhanced_sommerfeld_coefficient_mJ_per_K2_per_mol_of_atoms": 1.27, "density_g_per_cm3": 4.95, "volume_Å3_per_atom": 25.51, "magnetic_order": "none", "formation_energy_with_spin_orbit_eV_per_atom": -0.658, "band_gap_with_spin_orbit_eV": 0.0, "states_at_fermi_level_with_spin_orbit_per_eV_per_atom": 0.54, "dimensions_of_bonding": 3, "is_polar": false, "nearest_neighbours_Å": {"Pd–Pd": 2.68, "Ca–Pd": 2.98, "Ca–Pt": 3.17}, "neighbours": {"Ca1": "4 Pd at 2.98 Å, 8 Ca at 3.48 Å and 2 Pt at 3.58 Å", "Ca2": "3 Pd (1 at 2.98 and 2 at 3.08 Å), 2 Pt at 3.17 Å and 4 Ca (1 at 3.44, 2 at 3.48 and 1 at 3.70 Å)", "Pd": "1 Pd at 2.68 Å and 8 Ca (4 at 2.98 and 4 at 3.08 Å)", "Pt": "10 Ca (8 at 3.17 and 2 at 3.58 Å)"}, "lowest_mixture_of_other_formulas": [{"formula": "Ca3Pd2", "space_group": "R-3", "share_of_atoms": 0.625, "formation_energy_eV_per_atom": -0.621, "structure_is_from": "the Materials Project"}, {"formula": "Ca7Pt3", "space_group": "Pnma", "share_of_atoms": 0.25, "formation_energy_eV_per_atom": -0.769, "structure_is_by_analogy": true}, {"formula": "Ca3Pt2", "space_group": "R-3", "share_of_atoms": 0.125, "formation_energy_eV_per_atom": -0.911, "structure_is_from": "the Materials Project"}], "energy_above_that_mixture_meV_per_atom": 21}, "structure": {"cell": {"a": 7.551, "c": 14.318}, "sites": [["Ca", "4c", 0, 0, 0], ["Ca", "16l", 0.1734, 0.6734, 0.1445], ["Pd", "8h", 0.3747, 0.8747, 0], ["Pt", "4a", 0, 0, 0.25]], "relaxed_in": "r²SCAN", "before_relaxation": {"source": "a calculated one from the Alexandria database", "space_group": "I4/mcm", "cell": {"a": 7.608, "c": 14.287}, "sites": [["Ca", "4c", 0, 0, 0], ["Ca", "16l", 0.1721, 0.6721, 0.1448], ["Pd", "8h", 0.3735, 0.8735, 0], ["Pt", "4a", 0, 0, 0.25]]}}, "notes_on_the_results": {"notes": ["The relaxed crystal is itself among the listed phases, one from Alexandria.", "No lower state came from starting with parallel or opposed spins."]}, "run_times": {"relaxation_and_ground_state": ["The learned potential PET-MAD, first guess at the structure, which DFT may not use (16 atoms): 17 s on 4 vCPUs (Intel Xeon).", "Our DFT code, r²SCAN single point, 7 runs (16 atoms): from 16 s (128 k-points, light settings) to 61 s (3×3×3 k-mesh, spin-polarised) on 4 vCPUs (Intel Xeon), summing to 3.5 min.", "Our DFT code, r²SCAN single point, 5 runs: from 6 s (16 atoms, 245 k-points) to 30 s (32 atoms, 64 k-points, spin-polarised, light settings) on 16 vCPUs, summing to 79 s.", "Our DFT code, r²SCAN relaxation (16 atoms, 5×5×5 k-mesh, 5 steps): 12 s on 16 vCPUs (AMD EPYC).", "Our DFT code, r²SCAN single point with band energies (16 atoms, 147 k-points, bands at 70 k-points): 9 s on 16 vCPUs (AMD EPYC).", "Our DFT code, r²SCAN single point with density of states (16 atoms, 75 k-points, 600-point k-mesh for the density of states): 10 s on 16 vCPUs (AMD EPYC).", "Our DFT code, r²SCAN+SOC single point with density of states (16 atoms, 75 k-points, 600-point k-mesh for the density of states): 93 s on 16 vCPUs (Intel Xeon).", "Together these used 69 vCPU-minutes."]}}